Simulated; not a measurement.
{"formula": "Mn2Co3Ga", "space_group": "P-3m1", "property": "phonon spectrum", "method": {"name": "harmonic phonons by finite displacements in r²SCAN", "program": "The DFT code for the forces and phonopy 4.13 for the interpolation, with our own scripts for the force constants and sums", "known_error": "In our tests on crystals that r²SCAN makes magnetic metals, the highest optical frequency at Γ, without any longitudinal shift, was typically 4% from the measured one and at worst 19% (12 crystals), but it gave a stable ferromagnet (hcp Co) a large imaginary mode in two programs."}, "notes": ["The force constants are from frozen waves at 4 distinct wavevectors, on a superlattice that is at least 8 Å across. One 10.5 Å across wasn't run, since it might have passed our limits on one calculation's memory, time or number of runs.", "Its magnetic state has less symmetry than its space group, as has any distortion that comes with it, which can split modes, and where it makes two kinds of one named point, the softer is listed.", "The electrons are smeared by 0.15 eV, which weakens any anomaly that comes from the Fermi surface.", "On a superlattice under 10 Å across the displacements may be off by 5% or more, since it has few of the long waves on which they rest.", "The sums over the modes are given whether or not the crystal survives to each temperature, and leave out anharmonicity, thermal expansion, the electrons' part and the spins' part.", "The k-points can move a metal's low modes far: in our tests a denser mesh raised one by half in one metal, and made a large imaginary one real in another.", "An instability that the Fermi surface causes between the calculated wavevectors could be missed, as could a weak one to a uniform strain.", "The Debye temperature is that of a Debye spectrum with the same mean frequency, and can lie far from the usual one, which rests on the sound waves.", "The dispersion's lines are in the reciprocal axes of the conventional cell, and run from Γ up to the wave that doubles the primitive cell. A point with * is interpolated, which is least sure for the lowest branches, and can make a real mode imaginary. On a superlattice under 10 Å across, a low mode with * can be off by half or more, as one was in our test of HfVGe.", "The remaining notes are on the crystal's structure and ground state.", "r²SCAN puts the magnetic metals Cr, Fe and Co too low in energy beside many of their compounds, so one that has been made can seem unstable, most of all where that element is among its competing phases.", "r²SCAN can give a metal moments that are too large, or that the real one lacks, and can choose the wrong order.", "r²SCAN's large moments on Mn made several metals' volumes over 5% too large in our tests."], "caution": "The crystal's structure or ground state is in some doubt; see the notes after the results.", "values": {"has_imaginary_modes": false, "highest_frequency_cm-1": 312, "optical_frequencies_at_gamma_cm-1": [107, 107, 109, 109, 175, 182, 182, 187, 193, 193, 193, 196, 230, 230, 233, 236, 241, 241, 251, 264, 266, 266, 269, 269, 276, 276, 276, 278, 278, 279, 281, 281, 285], "frequencies_at_zone_boundary_cm-1": {"A": [54, 54, 57, 57, 105, 109, 147, 147, 157, 157, 184, 198, 211, 211, 217, 217, 218, 224, 242, 248, 248, 258, 261, 261, 265, 268, 272, 272, 274, 274, 278, 279, 279, 281, 281, 285], "L": [119, 139, 139, 151, 155, 159, 166, 170, 176, 179, 187, 192, 193, 204, 205, 212, 217, 221, 224, 228, 232, 237, 240, 241, 250, 262, 266, 271, 275, 276, 284, 290, 295, 298, 306, 310], "M": [119, 129, 135, 139, 147, 163, 173, 173, 178, 180, 190, 198, 201, 207, 210, 213, 214, 217, 221, 226, 229, 237, 245, 247, 251, 256, 260, 272, 274, 280, 286, 289, 290, 300, 307, 312]}, "dispersion_cm-1": {"(ζ, 0, 0)": {"ζ = 0": [0, 0, 0, 107, 107, 109, 109, 175, 182, 182, 187, 193, 193, 193, 196, 230, 230, 233, 236, 241, 241, 251, 264, 266, 266, 269, 269, 276, 276, 276, 278, 278, 279, 281, 281, 285], "ζ = 1/4*": [75, 90, 108, 133, 140, 149, 149, 162, 164, 170, 184, 195, 197, 202, 208, 217, 221, 222, 227, 230, 240, 245, 248, 252, 258, 264, 268, 275, 275, 279, 282, 285, 288, 293, 300, 301], "ζ = 1/2": [119, 129, 135, 139, 147, 163, 173, 173, 178, 180, 190, 198, 201, 207, 210, 213, 214, 217, 221, 226, 229, 237, 245, 247, 251, 256, 260, 272, 274, 280, 286, 289, 290, 300, 307, 312]}, "(ζ, ζ, 0)": {"ζ = 0": [0, 0, 0, 107, 107, 109, 109, 175, 182, 182, 187, 193, 193, 193, 196, 230, 230, 233, 236, 241, 241, 251, 264, 266, 266, 269, 269, 276, 276, 276, 278, 278, 279, 281, 281, 285], "ζ = 1/3*": [124, 128, 132, 154, 161, 163, 176, 186, 188, 191, 195, 198, 203, 206, 206, 212, 213, 218, 222, 222, 223, 232, 234, 237, 256, 264, 265, 269, 274, 277, 287, 289, 289, 303, 304, 311], "ζ = 1/2": [119, 129, 135, 139, 147, 163, 173, 173, 178, 180, 190, 198, 201, 207, 210, 213, 214, 217, 221, 226, 229, 237, 245, 247, 251, 256, 260, 272, 274, 280, 286, 289, 290, 300, 307, 312]}, "(0, 0, ζ)": {"ζ = 0": [0, 0, 0, 107, 107, 109, 109, 175, 182, 182, 187, 193, 193, 193, 196, 230, 230, 233, 236, 241, 241, 251, 264, 266, 266, 269, 269, 276, 276, 276, 278, 278, 279, 281, 281, 285], "ζ = 1/4*": [28, 28, 55, 82, 82, 131, 131, 152, 171, 171, 181, 195, 202, 202, 217, 224, 225, 225, 238, 245, 245, 256, 264, 264, 265, 271, 271, 271, 275, 275, 279, 279, 279, 281, 281, 285], "ζ = 1/2": [54, 54, 57, 57, 105, 109, 147, 147, 157, 157, 184, 198, 211, 211, 217, 217, 218, 224, 242, 248, 248, 258, 261, 261, 265, 268, 272, 272, 274, 274, 278, 279, 279, 281, 281, 285]}}, "density_of_states": {"bin_width_cm-1": 20, "percent_of_modes": [0, 0, 0, 1, 1, 3, 5, 7, 9, 10, 12, 11, 11, 11, 13, 5]}, "mean_frequency_cm-1": 219, "mean_frequency_by_element_cm-1": {"Mn": 235, "Co": 217, "Ga": 192}, "debye_temperature_of_the_mean_frequency_K": 420, "widest_gap_cm-1": 0, "zero_point_energy_meV_per_atom": 40.7, "vibrational_free_energy_meV_per_atom": {"50 K": 41, "100 K": 39, "200 K": 27, "298 K": 5, "600 K": -105, "1000 K": -309}, "vibrational_entropy_J_per_K_mol_atoms": {"50 K": 0.9, "100 K": 5.8, "200 K": 17.2, "298 K": 25.8, "600 K": 42.4, "1000 K": 54.9}, "isochoric_heat_capacity_J_per_K_mol_atoms": {"50 K": 3.0, "100 K": 11.9, "200 K": 20.2, "298 K": 22.6, "600 K": 24.3, "1000 K": 24.7}, "isochoric_specific_heat_at_298_K_J_per_g_K": 0.381, "mean_on_site_force_constant_N_per_m": {"Mn": 190, "Co": 173, "Ga": 165}, "rms_displacement_along_one_axis_at_298_K_Å": {"Mn": 0.06, "Co": 0.062, "Ga": 0.065}, "rms_displacement_along_one_axis_at_0_K_Å": {"Mn": 0.038, "Co": 0.038, "Ga": 0.038}, "rms_displacement_by_axis_at_298_K_Å": {"Mn": {"c": 0.06, "perpendicular to c": 0.06}, "Co": {"c": 0.062, "perpendicular to c": 0.062}, "Ga": {"c": 0.065, "perpendicular to c": 0.065}}}, "structure": {"cell": {"a": 4.033, "c": 9.898}, "sites": [["Mn", "1a", 0, 0, 0], ["Mn", "1b", 0, 0, 0.5], ["Mn", "2d", "1/3", "2/3", 0.1649], ["Co", "2c", 0, 0, 0.2504], ["Co", "2d", "1/3", "2/3", 0.416], ["Co", "2d", "1/3", "2/3", 0.9175], ["Ga", "2d", "1/3", "2/3", 0.6675]], "relaxed_in": "r²SCAN", "starting_structure": "a guess, made by putting other elements into another crystal's structure, and relaxing or resizing it with learned potentials"}, "ground_state": {"method": "r²SCAN", "program": "dft", "energy_above_hull_meV_per_atom": 25, "magnetic_order": "antiferromagnetic", "kind_of_order_is_decided_in_this_method": false}, "notes_on_the_results": {"notes": ["The zone's boundary is listed only where a wave doubles the cell. The softest mode there has 51% of its kinetic energy on Co, 39% on Mn and 11% on Ga, and moves the atoms mostly perpendicular to c.", "The spectrum has no gap wider than 6 cm⁻¹.", "The forces are those of its calculated antiferromagnetic order at 0 K.", "The remaining notes are on the crystal's structure and ground state.", "The magnetic order is undecided, since the lowest states are too close to rank with confidence.", "In its magnetic order, a distortion shifts atoms by up to 0.06 Å, which is averaged out in the structure that is given."]}, "run_times": {"this_property": ["r²SCAN single point, 85 runs (spin-polarised): from 26 s (24 atoms, 288 k-points) to 13 min (48 atoms, 144 k-points) on 16 vCPUs, summing to 6.6 h.", "phonopy, phonon spectrum and thermal properties from given force constants (12 atoms): 1 s on 4 vCPUs (AMD EPYC).", "phonopy, phonon density of states from given force constants (12 atoms): 1 s on 4 vCPUs (AMD EPYC).", "phonopy, phonon dispersion from given force constants (12 atoms): 1 s on 4 vCPUs (AMD EPYC).", "Together these used 105 vCPU-hours."]}}